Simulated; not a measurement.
{"film": "amorphous Ga–Zn oxide (Ga:Zn = 2:1)", "defect": "one added H", "method": "Plane-wave PAW DFT in VASP 6.6.1, with the potentials In_d, Ga_d_GW, Zn, O and H, at 450 eV, in a periodic amorphous cell of about 72 metal atoms, made self-consistent at the one k-point (¼, ¼, ¼). Each run begins with a rough one in PBEsol, which in a charged cell gives a BRMIX warning, as it starts from neutral atoms. Every run is a single point at a structure that r²SCAN relaxed in our DFT code, in a cell that a learned potential had quenched. A defect's structure is a minimum from a search about one site. It needn't be the lowest there, nor its charge the stable one. The cell has one defect for about 100 O, and a uniform background cancels any charge. Its O are matched to the perfect film's by the least movement, which also names any vacant site, and a distance from the defect is from the nearest of that site and its H. r²SCAN and LAK are meta-GGAs, and HSE06 is a screened hybrid. A quadrupole coupling, as NMR sees it, is C_Q = eQV_zz/h, where V_zz is the largest principal value in size of the electric field gradient at the nucleus, with the atoms at rest and no spin. η is that tensor's asymmetry, from 0 to 1, and near 1 the sign of C_Q means little. Q is 2.85783 for ²H, −25.58 for ¹⁷O, 772 for ¹¹⁵In, 107 for ⁷¹Ga and 122 for ⁶⁷Zn, in mb (Pyykkö, Mol. Phys. 116, 1328, 2018), the last good to 8%. The cores are frozen, so their polarisation is left out. The atoms described are any H, any hydroxyl's O, the nearest metal to any H on metal and, where electrons are trapped, the nearby metal or pair of metals whose spheres gain most s electrons in r²SCAN. Beside an H, those must also match the metals that hold the electrons in our DFT code. If that leaves no O or no metal, the most changed one is added, which is that within 4 Å whose 1s level the defect moves most, up or down. In, Ga and Zn count as bonded to O within 2.65, 2.35 and 2.5 Å, and to H within 2.45, 2.2 and 2.25, and H to O within 1.3.", "film's_making": "The film is modelled by 8 cubic, periodic and stoichiometric cells of 168 atoms, with no surface and no hydrogen of their own. A learned potential cooled each from a melt, at 10 K/ps from 1,900 to 700 K, at no pressure. r²SCAN relaxed the cells to zero pressure, though a cube keeps a shear stress of about 1 GPa, and aged them: it put a vacancy (neutral, and +2) or a proton at each O, or a hydride beside each metal atom, relaxed, undid that and relaxed again, and kept any form that was over 0.04 eV lower with no O–O or metal–metal bond. A wider search can still find lower ones. A sputtered or ALD film isn't made so, and its structure may differ.", "known_errors": "Against PySCF's r²SCAN with all electrons in 11 small molecules, the gradients at In, Ga and Zn were on average 10 to 12% too small with the usual potentials, and 2 to 4% with semicore ones, which free the next s and p shells. With either they were about 4% too small at O, and 3% too large at H. In four cells of amorphous InGaZnO₄, semicore potentials raised In's by 10%, Ga's by 9% and Zn's by 4%. No value here is corrected for that. In five defects' cells with the usual potentials, a cutoff of 600 eV or four k-points moved an element's in r²SCAN by under 1% on average. No larger cell was tried, and no second code has repeated a film.", "lab_check": "Against seven measured couplings of Zn, Ga and O in crystalline oxides and hydroxides, r²SCAN's median miss was 20%, which misses our bar of 15%, LAK's 20% and HSE06's 18%. r²SCAN's were 20 to 26% too small at three Ga, 43% at the one Zn, and up to 17% too large at three O. With semicore potentials, which we tried afterwards, its median miss was 18%. We found none at In or H, or in a film.", "series": "Quadrupole couplings: added H atoms in amorphous Ga–Zn oxide (Ga:Zn = 2:1)", "cell": {"name": "cell 8, site 77", "atoms_with_no_defect": "Ga48 Zn24 O96", "side_Å": 12.94, "film's_density_g/cm³": 5.08}, "charge": "−1", "hydrogen_is": "a hydroxyl", "atoms_within_4_Å_of_the_defect_or_described_below,_by_their_numbers_in_this_cell,_xyz_in_Å": "H 168: 0.00 0.00 0.00; O 125: 0.87 -0.24 0.35; Ga 14: 2.23 1.00 -0.04; O 77: -2.21 -1.14 0.08; Zn 51: 0.75 -0.52 2.40; O 165: -1.22 0.37 -2.38; Zn 59: 0.56 -0.47 -2.65; O 97: 1.29 2.54 -0.18; Zn 54: -1.10 -2.67 1.18; Ga 22: -2.66 -0.63 -1.65; O 93: -0.73 -1.62 2.77; Zn 57: 0.53 2.76 1.74; O 90: 0.62 -2.46 -2.19; O 75: 0.84 1.28 3.13; O 159: 0.64 -3.35 0.90; O 139: 3.14 0.90 1.63; O 133: 3.38 0.69 -1.40; Ga 15: 1.15 -3.62 -0.83; O 99: 2.33 -1.74 2.59; O 124: -1.07 3.59 1.36; Zn 61: 2.76 0.18 -3.30", "about_this_form": ["Its H is bonded as at charge +1, and metals nearby trap the two further electrons. Except in Ga-rich films with no In, such forms nearly always lie over their site's form at +1 in HSE06, even with the Fermi level at the conduction edge."], "nuclei": [{"nucleus": "²H of atom 168", "is": "a hydroxyl's H", "neighbours_(and_how_many_O_each_metal_has)": "nearest O at 0.968 and 2.49 Å; its O has Ga at 1.89 Å (4 O), Zn at 2.07 Å (4 O)", "C_Q_MHz": {"r²SCAN": 0.294, "LAK": 0.294, "HSE06": 0.295}, "η": {"r²SCAN": 0.04, "LAK": 0.04, "HSE06": 0.04}}, {"nucleus": "¹⁷O of atom 125", "is": "a hydroxyl's O", "neighbours_(and_how_many_O_each_metal_has)": "Ga at 1.89 Å (4 O), Zn at 2.07 Å (4 O); H at 0.968 Å", "from_the_defect_Å": 0.97, "in_the_perfect_film": "Ga at 1.82 Å (4 O), Zn at 1.88 Å (4 O), Zn at 1.95 Å (4 O)", "moved_from_there_Å": 0.17, "in_the_perfect_film_in_r²SCAN": {"C_Q_MHz": 4.91, "η": 0.21}, "C_Q_MHz": {"r²SCAN": -6.94, "LAK": -7.1, "HSE06": -6.99}, "η": {"r²SCAN": 0.74, "LAK": 0.67, "HSE06": 0.75}}, {"nucleus": "⁶⁷Zn of atom 59", "is": "a metal with a share of the trapped electrons", "neighbours": "O at 1.99 and 2.04 Å; nearest metal Zn at 2.38 Å", "from_the_defect_Å": 2.75, "in_the_perfect_film": "O at 1.88, 2.00, 2.02 and 2.09 Å; nearest metal Ga at 2.72 Å", "moved_from_there_Å": 1.8, "s_electrons_gained_in_r²SCAN": 0.19, "in_the_perfect_film_in_r²SCAN": {"C_Q_MHz": 22.6, "η": 0.79}, "C_Q_MHz": {"r²SCAN": 37.7, "LAK": 38.3, "HSE06": 38.2}, "η": {"r²SCAN": 0.39, "LAK": 0.39, "HSE06": 0.41}}, {"nucleus": "⁶⁷Zn of atom 61", "is": "a metal with a share of the trapped electrons", "neighbours": "O at 1.99, 2.06 and 2.12 Å; nearest metal Zn at 2.38 Å", "from_the_defect_Å": 4.31, "in_the_perfect_film": "O at 1.92, 1.96, 2.01 and 2.09 Å; nearest metal Ga at 2.90 Å", "moved_from_there_Å": 1.05, "s_electrons_gained_in_r²SCAN": 0.09, "in_the_perfect_film_in_r²SCAN": {"C_Q_MHz": 22.2, "η": 0.04}, "C_Q_MHz": {"r²SCAN": -13.7, "LAK": -14.2, "HSE06": -14.8}, "η": {"r²SCAN": 0.32, "LAK": 0.29, "HSE06": 0.27}}], "other_atoms_within_4_Å": {"columns": "the atom (and its neighbours), its distance from the defect in Å, C_Q in MHz in the perfect film in r²SCAN, the same here in r²SCAN, LAK and HSE06, and η here in r²SCAN", "rows": ["Ga 14 (4 O) 2.45 15.4 16.7 16.7 17.5 0.96", "O 77 (Ga2Zn) 2.49 5.63 5.12 4.74 5.30 0.91", "Zn 51 (4 O) 2.57 -14.2 18.7 19.0 19.2 0.79", "O 165 (Ga2Zn) 2.70 6.23 5.44 -5.09 5.60 0.96", "O 97 (Ga2Zn) 2.85 4.88 4.88 4.48 5.08 0.90", "Zn 54 (4 O, was 3 O) 3.12 49.8 24.2 24.4 24.9 0.90", "Ga 22 (4 O) 3.20 18.6 11.7 11.6 12.0 0.33", "O 93 (GaZn2) 3.29 4.99 5.02 4.65 5.21 0.54", "Zn 57 (4 O) 3.31 -26.7 -30.0 -30.1 -31.1 0.36", "O 90 (Ga2Zn) 3.35 5.92 5.48 5.11 5.71 0.58", "O 75 (GaZn3) 3.48 -1.41 -1.53 -1.38 -1.60 0.60", "O 159 (Ga2Zn) 3.53 5.71 6.03 5.64 6.18 0.38", "O 139 (Ga3) 3.65 5.30 4.88 4.65 5.03 0.46", "O 133 (Ga2Zn) 3.72 5.95 5.33 4.85 5.54 0.44", "Ga 15 (4 O) 3.88 -7.6 -7.1 -7.2 -7.6 0.43", "O 99 (Ga2Zn) 3.90 -5.32 5.36 4.95 5.52 0.92", "O 124 (Ga2Zn) 3.99 4.55 4.60 4.27 4.75 0.30"]}, "run_times": ["r²SCAN ground state, with core levels and field gradients, in VASP, 2 runs (168 to 169 atoms): 541 to 736 s each on 16 vCPUs (AMD EPYC, Intel Xeon).", "LAK ground state, with core levels and field gradients, in VASP (169 atoms): 458 s on 16 vCPUs (Intel Xeon).", "HSE06 ground state, with core levels and field gradients, in VASP (169 atoms): 3,497 s on 16 vCPUs (AMD EPYC)."]}